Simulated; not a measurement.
{"formula": "Sn4BiSb3", "space_group": "Pm-3m", "property": "optical response and colour of a metal", "method": {"name": "r²SCAN+rVV10", "program": "dft", "known_error": "In our tests on 21 metals, its reflectance near 633 nm missed the measured one by 4 percentage points in the median, but by 19 to 28 in copper, TiN and AuAl₂, and in an earlier test by 38 in VN."}, "notes": ["The spectrum is that of independent particles, without local fields or spin–orbit coupling. The free electrons' damping isn't calculated, but taken as 0.1 eV. The transitions between bands are smeared by 0.1 eV, and their lifetimes, which would smooth peaks and dips, are left out.", "A reflectance is a flat surface's at normal incidence, and the colour is that of its mirror reflection in daylight. They and ε are means over polarisations. The film is free-standing and has that mean ε, and the sunlight is AM1.5G. The sphere is far smaller than the wavelength, and a value for a range is a mean over photon energy.", "The lowest plasmon is taken as the first energy at which ε₁ rises through zero with an ε₂ under 2, or under 5 if that zero is sharp. The strongest peak of energy loss can lie far higher."], "values": {"unscreened_plasma_energy_of_free_electrons_eV": 8.5, "lowest_plasmon_eV": 4.99, "interband_onset_eV": null, "width_of_clear_window_above_plasmon_eV": 0.0, "reflectance_percent": {"450 nm": 88, "550 nm": 87, "633 nm": 86, "650 nm": 86}, "permittivity_at_633_nm": {"ε1": -38, "ε2": 21}, "interband_ε2": {"0.5 eV": 6.7, "0.75 eV": 27, "1 eV": 113, "1.25 eV": 57, "1.5 eV": 50, "2 eV": 19, "3 eV": 4.3, "5 eV": 1.8}, "plasmonic_quality_−ε1/ε2_at_633_nm": 1.8, "colour_CIELAB": {"L*": 95, "a*": 0, "b*": -1, "C*": 1}, "sunlight_absorbed_by_an_opaque_piece_percent": 14, "daylight_through_a_10_nm_film_percent": 14, "absorption_of_a_small_sphere_in_water_um2_per_um3": {"400 to 700 nm": 4.8, "700 to 1350 nm": 1.4}, "mean_interband_ε2_from_800_to_2500_nm": 54}, "structure": {"cell": {"a": 6.151}, "sites": [["Sn", "1a", 0, 0, 0], ["Sn", "3c", 0, 0.5, 0.5], ["Bi", "1b", 0.5, 0.5, 0.5], ["Sb", "3d", 0.5, 0, 0]], "relaxed_in": "r²SCAN+rVV10", "starting_structure": "a calculated one from the Alexandria database"}, "ground_state": {"method": "r²SCAN+rVV10", "program": "dft", "energy_above_hull_meV_per_atom": 28, "magnetic_order": "none"}, "notes_on_the_results": {"notes": ["With the transitions between bands, the lowest plasmon lies at 4.99 eV, where the mean ε₁ rises through zero and ε₂, with the free electrons' part, is 1.7.", "Up to 8 eV, the mean ε₂ of the transitions between bands has local peaks of 111 at 1.0 eV and 7.9 at 5.9 eV. It is already over 1 at 0.3 eV, the lowest energy that is looked at, so no onset is given. But it falls under 1 higher up. Counting only energies below 5 eV, it stays there longest from 4.51 eV, and that stretch ends at 4.89 eV. It is over 1 at the plasmon, so no clear window, in which it would stay under 1, opens there.", "Between 0.5 and 5 eV, a small sphere of it in water absorbs with its most prominent peak at 4.60 eV, where its cross-section for each volume is 483 μm² per μm³ and ε is −3.4 + 1.0i. The sphere's plasmon needs ε₁ near −3.5 and a small ε₂."]}, "run_times": {"this_property": ["r²SCAN+rVV10 single point with independent-particle optics (8 atoms, 256 k-points, 124 bands, k·p interpolation between the k-points): 61 s on 4 vCPUs (AMD EPYC)."]}}